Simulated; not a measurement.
{"formula": "Ti3Mn3GeSi2", "space_group": "P-62m", "property": "plasma frequency and Fermi velocity", "method": {"name": "r²SCAN", "program": "The DFT code and BoltzTraP2 26.3.1", "known_error": "In our tests on 28 metals, its plasma frequencies missed the measured ones by 13% in the median and were mostly too high, most of all in the magnets Fe and FeSn, at 1.7 and 2.6 times the measured."}, "notes": ["BoltzTraP2 interpolated the bands from 140 irreducible k-points. The sums over the Fermi surface are at 300 K, without spin–orbit coupling. The plasma frequency is Drude's, unscreened. All electrons are taken to have one mean free path λ, which isn't calculated. Correlations that make electrons heavier are left out.", "These are the figures of the magnetic order that is given, and can change much with that order.", "The remaining notes are on the crystal's structure and ground state.", "r²SCAN can give a metal moments that are too large, or that the real one lacks, and can choose the wrong order.", "r²SCAN's large moments on Mn made several metals' volumes over 5% too large in our tests."], "structure": {"cell": {"a": 6.541, "c": 3.567}, "sites": [["Ti", "3f", 0.416, 0, 0], ["Mn", "3g", 0.7417, 0, 0.5], ["Ge", "1a", 0, 0, 0], ["Si", "2d", "1/3", "2/3", 0.5]], "relaxed_in": "r²SCAN", "starting_structure": "a calculated one from the Open Quantum Materials Database"}, "values": {"plasma_frequency_eV": 2.27, "rms_fermi_velocity_1e5_m_per_s": 2.71, "resistivity_times_mean_free_path_1e-16_ohm_m2": 28.9, "lowest_plasma_frequency_eV": 1.59, "highest_plasma_frequency_eV": 3.24, "resistivity_times_mean_free_path_along_best_axis_1e-16_ohm_m2": 15.7, "resistivity_times_mean_free_path_along_worst_axis_1e-16_ohm_m2": 50.2, "spin_polarisation_of_current_percent": 36}, "ground_state": {"method": "r²SCAN", "program": "dft", "energy_above_hull_meV_per_atom": 26, "magnetic_order": "ferrimagnetic"}, "notes_on_the_results": {"notes": ["The plasma frequency is 1.59 eV in the ab plane and 3.24 along c, with a root mean square of 2.27.", "The resistivity times λ is 50.2 × 10⁻¹⁶ Ω m² in the ab plane and 15.7 along c, with a harmonic mean of 28.9.", "The mean plasma frequency is 1.87 eV for the majority spin and 1.29 eV for the minority spin, which add in squares. In these sums the two spins have 0.27 and 0.12 states per eV and atom, with root-mean-square velocities of 2.70 and 2.75 × 10⁵ m/s. With one relaxation time, the current's spin polarisation is 36%, in favour of the majority spin."]}, "run_times": {"this_property": ["r²SCAN single point with band energies, 3 runs (9 atoms, 896 k-points, spin-polarised): from 17 s (bands at 56 k-points) to 45 s (bands at 320 k-points) on 16 vCPUs (AMD EPYC), summing to 82 s.", "BoltzTraP2, band interpolation and Boltzmann transport, 2 runs (9 atoms): 5 s (13 bands, 56 irreducible k-points) and 6 s (14 bands, 140 irreducible k-points) on 4 vCPUs (AMD EPYC).", "Together these used 23 vCPU-minutes."]}}